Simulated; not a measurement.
{"formula": "La2IrPdCu", "space_group": "P4/nmm", "property": "relaxed structure and formation energy", "method": {"name": "r²SCAN", "program": "our DFT code", "known_error": "On alloys and other crystals with few anions or none in our tests, it missed measured formation enthalpies by 0.05 eV per atom and volumes by 1.5% on average. Its competing phases and elements may have used any of our builds. Put on one zero, their energies agreed within 0.13 meV per atom in nine of ten, but about one magnetic run in fifty ended in another state."}, "notes": ["A learned potential took the relaxation's first steps, and DFT finished it. No distortion of lower symmetry was looked for, except any that an order of spins or orbitals brings, so the crystal may be unstable against one.", "The values with spin–orbit coupling rest on a further run, with no atom moved. All the others leave it out. In our tests on six compounds, our DFT code and VASP differed by 0.01 eV per atom on average in the coupling's effect on the formation energy.", "The hull is built from a list of measured and predicted phases of these elements, in the same method. Most of those were relaxed by a learned potential and then loosely by DFT, which in a few left the potential's cell as it was.", "In our tests the cohesive energies of 22 transition metals missed by 0.4 eV per atom on average, and a compound carries its elements' errors in proportion.", "The states at the Fermi level are averaged over about 0.1 eV.", "A label such as La1 counts that element's sites, in the structure's order.", "Our list of phases has no other structure of this formula, so none was compared."], "values": {"formation_energy_eV_per_atom": -0.601, "energy_above_hull_meV_per_atom": 88, "cohesive_energy_eV_per_atom": 5.2, "band_gap_eV": 0.0, "states_at_fermi_level_per_eV_per_atom": 0.35, "unenhanced_sommerfeld_coefficient_mJ_per_K2_per_mol_of_atoms": 0.83, "density_g_per_cm3": 9.15, "volume_Å3_per_atom": 23.22, "magnetic_order": "none", "formation_energy_with_spin_orbit_eV_per_atom": -0.574, "band_gap_with_spin_orbit_eV": 0.0, "states_at_fermi_level_with_spin_orbit_per_eV_per_atom": 0.36, "dimensions_of_bonding": 3, "is_polar": false, "nearest_neighbours_Å": {"Pd–Cu": 2.62, "La–Ir": 2.75}, "neighbours": {"La1": "1 Ir at 2.75 Å, 4 Pd at 3.06 Å and 4 Cu at 3.18 Å", "La2": "5 Ir (4 at 2.95 and 1 at 3.02 Å) and 1 Pd at 3.61 Å", "Ir": "6 La (1 at 2.75, 4 at 2.95 and 1 at 3.02 Å) [octahedron]", "Pd": "4 Cu at 2.62 Å and 5 La (4 at 3.06 and 1 at 3.61 Å)", "Cu": "4 Pd at 2.62 Å, 4 Cu at 2.95 Å and 4 La at 3.18 Å [distorted cuboctahedron]"}, "lowest_mixture_of_other_formulas": [{"formula": "La2IrPd", "space_group": "P2_1/m", "share_of_atoms": 0.7, "formation_energy_eV_per_atom": -0.851, "structure_is_from": "OQMD"}, {"formula": "LaIrCu4", "space_group": "Cmmm", "share_of_atoms": 0.15, "formation_energy_eV_per_atom": -0.301, "structure_is_by_analogy": true}, {"formula": "LaPdCu4", "space_group": "Cmmm", "share_of_atoms": 0.15, "formation_energy_eV_per_atom": -0.319, "structure_is_from": "our own calculations"}], "energy_above_that_mixture_meV_per_atom": 88}, "structure": {"origin_choice": 2, "cell": {"a": 4.167, "c": 13.375}, "sites": [["La", "2c", 0.25, 0.25, 0.1794], ["La", "2c", 0.25, 0.25, 0.6108], ["Ir", "2c", 0.25, 0.25, 0.385], ["Pd", "2c", 0.25, 0.25, 0.881], ["Cu", "2a", 0.75, 0.25, 0]], "relaxed_in": "r²SCAN", "before_relaxation": {"source": "a calculated one from the Alexandria database", "space_group": "P4/nmm", "origin_choice": 2, "cell": {"a": 4.184, "c": 13.472}, "sites": [["La", "2c", 0.25, 0.25, 0.1805], ["La", "2c", 0.25, 0.25, 0.6095], ["Ir", "2c", 0.25, 0.25, 0.3855], ["Pd", "2c", 0.25, 0.25, 0.8775], ["Cu", "2a", 0.75, 0.25, 0]]}}, "notes_on_the_results": {"notes": ["The formation energy is relative to double hcp La, fcc Ir, fcc Pd (ferromagnetic in r²SCAN, unlike the real metal; the moments lower that metal by about 10 meV per Pd atom) and fcc Cu.", "No lower state came from starting with parallel spins."]}, "run_times": {"relaxation_and_ground_state": ["The learned potential PET-MAD, first guess at the structure, which DFT may not use (10 atoms): 10 s on 4 vCPUs (AMD EPYC).", "Our DFT code, r²SCAN single point, 5 runs (10 atoms): from 13 s (144 k-points, light settings) to 27 s (392 k-points) on 4 vCPUs (Intel Xeon), summing to 1.7 min.", "Our DFT code, r²SCAN relaxation (10 atoms, 243 k-points, 5 steps): 11 s on 16 vCPUs (Intel Xeon).", "Our DFT code, r²SCAN single point with band energies (10 atoms, 196 k-points, bands at 111 k-points): 16 s on 16 vCPUs (Intel Xeon).", "Our DFT code, r²SCAN single point with density of states (10 atoms, 147 k-points, 1,176-point k-mesh for the density of states): 13 s on 16 vCPUs (Intel Xeon).", "Our DFT code, r²SCAN+SOC single point with density of states (10 atoms, 147 k-points, 1,176-point k-mesh for the density of states): 74 s on 16 vCPUs (Intel Xeon).", "Together these used 38 vCPU-minutes."]}}